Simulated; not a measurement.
{"formula": "TlGe2VBr8", "space_group": "P-3", "property": "relaxed structure and formation energy", "method": {"name": "r²SCAN+U+rVV10 (U = 1 eV on V)", "program": "our DFT code", "known_error": "On oxides and halides with a U in our tests, it missed measured formation enthalpies by 0.03 eV per atom and volumes by 2% on average. Its competing phases and elements may have used any of our builds. Put on one zero, their energies agreed within 0.13 meV per atom in nine of ten, but about one magnetic run in fifty ended in another state."}, "notes": ["A learned potential took the relaxation's first steps, and DFT finished it. No distortion of lower symmetry was looked for, except any that an order of spins or orbitals brings, so the crystal may be unstable against one.", "The values with spin–orbit coupling rest on a further run, with no atom moved and the spins started along c. All the others leave it out. In our tests on six compounds, our DFT code and VASP differed by 0.01 eV per atom on average in the coupling's effect on the formation energy.", "The hull is built from a list of measured and predicted phases of these elements, in the same method. Most of those were relaxed by a learned potential and then loosely by DFT, which in a few left the potential's cell as it was.", "The energies of the metals with a U, and of O₂, F₂ and Cl₂, each have a shift that is fitted to measured formation enthalpies.", "A label such as Br1 counts that element's sites, in the structure's order.", "Our list of phases has no other structure of this formula, so none was compared.", "Its gap is called direct or indirect in the zone of the magnetic cell, which is twice as large as the crystal's primitive cell and folds its bands.", "In our tests on five chlorides and bromides, the gap in r²SCAN with a U was up to 1.5 eV too narrow.", "r²SCAN+U+rVV10 can choose the wrong magnetic order, or give one to a crystal that really has none."], "caution": "Some of these results are doubtful; see the notes after them.", "structure": {"cell": {"a": 6.932, "c": 8.471}, "sites": [["Tl", "1a", 0, 0, 0], ["Ge", "2d", "1/3", "2/3", 0.3314], ["V", "1b", 0, 0, 0.5], ["Br", "2d", "1/3", "2/3", 0.0475], ["Br", "6g", 0.0689, 0.3265, 0.6745]], "relaxed_in": "r²SCAN+U+rVV10 (U = 1 eV on V)", "before_relaxation": {"source": "a calculated one from the Alexandria database", "space_group": "P-1", "cell": {"a": 6.802, "b": 7.219, "c": 8.808, "alpha": 92.39, "beta": 90.1, "gamma": 113.39}, "sites": [["Tl", "1a", 0, 0, 0], ["Ge", "2i", 0.3238, 0.6703, 0.6686], ["V", "1b", 0, 0, 0.5], ["Br", "2i", 0.0564, 0.7331, 0.3381], ["Br", "2i", 0.2491, 0.2735, 0.3262], ["Br", "2i", 0.3118, 0.6704, 0.945], ["Br", "2i", 0.3234, 0.0445, 0.6723]]}}, "values": {"formation_energy_eV_per_atom": -0.765, "energy_above_hull_meV_per_atom": 61, "band_gap_eV": 1.21, "gap_is_direct": false, "least_direct_gap_eV": 1.22, "density_g_per_cm3": 4.9, "volume_Å3_per_atom": 29.38, "magnetic_order": "antiferromagnetic", "kind_of_order_is_decided_in_this_method": false, "net_moment_μB_per_formula_unit": 0.0, "formation_energy_with_spin_orbit_eV_per_atom": -0.746, "band_gap_with_spin_orbit_eV": 1.18, "dimensions_of_bonding": 3, "is_polar": false, "nearest_neighbours_Å": {"Ge–Br": 2.4, "V–Br": 2.54, "Tl–Br": 3.45}, "neighbours": {"Tl": "12 Br (6 at 3.45 and 6 at 4.02 Å)", "Ge": "4 Br (1 at 2.40 and 3 at 2.81 Å) [GeBr₄, with angles of 89 and 120°]", "V": "6 Br at 2.54 Å [VBr₆ octahedron]", "Br1": "1 Ge at 2.40 Å and 3 Tl at 4.02 Å", "Br2": "1 V at 2.54 Å, 1 Ge at 2.81 Å (V–Br–Ge 105°) and 1 Tl at 3.45 Å"}, "lowest_mixture_of_other_formulas": [{"formula": "TlGeBr3", "space_group": "P2_12_12_1", "share_of_atoms": 0.417, "formation_energy_eV_per_atom": -0.75, "structure_is_by_analogy": true}, {"formula": "GeBr3", "space_group": "C2/m", "share_of_atoms": 0.333, "formation_energy_eV_per_atom": -0.631, "structure_is_by_analogy": true}, {"formula": "VBr2", "space_group": "P-3m1", "share_of_atoms": 0.25, "formation_energy_eV_per_atom": -1.209, "structure_is_from": "the Materials Project"}], "energy_above_that_mixture_meV_per_atom": 61}, "notes_on_the_results": {"notes": ["The lowest orders that were compared lie within 1 meV per magnetic atom of each other, so in this method the crystal would order only below about 10 K, if at all, unless other pairs of spins couple more strongly.", "The crystal's relaxation began in space group P-1 with 12 atoms in the primitive cell, and ended within 0.03 Å of the higher symmetry of space group P-3.", "Through its 12 Br, Tl shares faces with 2 V, and edges with 6 Tl and 6 Ge. Through its 4 Br, Ge shares edges with 3 Tl, and corners with 3 V. Through its 6 Br, V shares faces with 2 Tl, and corners with 6 Ge.", "The formation energy is relative to hcp Tl, diamond Ge, V's fitted energy and solid Br₂.", "The magnetic order is undecided, since the lowest states are too close to rank with confidence.", "The gap depends on the order: in r²SCAN+U+rVV10 and on the same k-points, another state, with a net moment of 2.0 μB per formula unit, has a gap that is 0.09 eV narrower.", "Occupations of the d shells' natural orbitals, out of 1 for each spin, with U = 1 eV on V: V, majority 0.99 × 2, 0.31 × 2, 0.17 and minority 0.24 × 2, 0.09, 0.06 × 2.", "The electrons with a U may settle in several states, and this is the lowest that a search found in this cell."]}, "run_times": {"relaxation_and_ground_state": ["The learned potential PET-OMat, first guess at the structure, which DFT may not use (12 atoms): 10 s on 4 vCPUs (AMD EPYC).", "Our DFT code, r²SCAN+U+rVV10 single point, 17 runs: from 6 s (12 atoms, 48 k-points, spin-polarised, light settings) to 41 s (24 atoms, 40 k-points, spin-polarised, light settings) on 16 vCPUs, summing to 6.8 min.", "Our DFT code, r²SCAN+U+rVV10 search for the lowest filling of the orbitals (12 atoms, 8 k-points, spin-polarised, light settings): 10 min on 4 vCPUs (Intel Xeon).", "Our DFT code, r²SCAN+U+rVV10 search for the lowest filling of the orbitals (24 atoms, 8 k-points, spin-polarised, light settings): 70 s on 16 vCPUs (Intel Xeon).", "Our DFT code, r²SCAN+U+rVV10 relaxation, 5 runs (spin-polarised): from 30 s (24 atoms, 18 k-points, 9 steps) to 2.4 min (12 atoms, 48 k-points, 15 steps) on 16 vCPUs, summing to 5.3 min.", "Our DFT code, r²SCAN+U+rVV10 single point with band energies, 4 runs (24 atoms, spin-polarised): from 38 s (12 k-points, bands at 15 k-points) to 2.4 min (60 k-points, bands at 102 k-points) on 16 vCPUs (Intel Xeon), summing to 6.2 min.", "Our DFT code, r²SCAN+U+rVV10+SOC single point with band energies (24 atoms, 12 k-points, bands at 15 k-points): 1.8 min on 16 vCPUs (Intel Xeon).", "Together these used 6.4 vCPU-hours."]}}